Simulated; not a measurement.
{"formula": "In2(C2O4)(SeO3)2·4H2O", "space_group": "P-1", "property": "Seebeck coefficient against doping and temperature", "of": {"carriers": "electrons"}, "method": {"name": "Boltzmann equation at a constant relaxation time, on r²SCAN's bands with spin–orbit coupling and without rVV10", "program": "The DFT code and BoltzTraP2 26.3.1", "known_error": "In our only tests with gaps over 1 eV in r²SCAN, on three oxides and TiCoSb, whose gaps reach 2.2 eV, it fell short of all 14 measured coefficients, typically by a third. Our checks add no k-points between the lines that a note describes, so a value can occasionally be off by several times what they show, above all where many bands cross near an edge, as in a supercell."}, "notes": ["Each mass is that of one parabolic band with as many electrons and the same conductivity or Seebeck coefficient.", "The values without an axis are for grains of all orientations side by side. In so low a symmetry the axes are the conductivity's principal ones, which are found anew at each doping and temperature.", "While one sign of carrier conducts, the coefficient depends on how the relaxation time changes with energy, and not on its length. The second set of values has scattering in proportion to the density of states, which in doped crystals missed measurements by more, nearly always falling short, and sometimes had the wrong sign.", "The highest power factor is sought among the dopings of 10¹⁷ to 10²¹ per cm³ that give the coefficient the carriers' own sign, and leave the Fermi level within 0.5 eV of the gap.", "Doping only moves the Fermi level in the static crystal's bands, which is crude at 10²¹ per cm³. Phonon drag and polarons are left out, and whether the crystal can be so doped or so heated isn't calculated.", "The remaining notes are on the crystal's structure and ground state.", "The gap in r²SCAN+rVV10 is typically 20 to 30% too narrow, by our tests."], "caution": "Some of these results are doubtful; see the notes after them.", "structure": {"cell": {"a": 5.192, "b": 6.742, "c": 9.393, "alpha": 102.73, "beta": 102.87, "gamma": 105.68}, "sites": [["In", "2i", 0.1153, 0.0386, 0.3283], ["H", "2i", 0.1303, 0.6825, 0.7639], ["H", "2i", 0.1127, 0.4807, 0.908], ["H", "2i", 0.1969, 0.7042, 0.6075], ["H", "2i", 0.3808, 0.6902, 0.9914], ["C", "2i", 0.1476, 0.0824, 0.0182], ["Se", "2i", 0.4629, 0.6618, 0.3556], ["O", "2i", 0.0504, 0.6983, 0.6612], ["O", "2i", 0.1868, 0.6356, 0.9269], ["O", "2i", 0.2193, 0.1333, 0.9078], ["O", "2i", 0.2141, 0.1398, 0.5934], ["O", "2i", 0.2332, 0.7638, 0.2671], ["O", "2i", 0.2971, 0.1545, 0.1546], ["O", "2i", 0.4586, 0.7252, 0.5411]], "relaxed_in": "r²SCAN+rVV10", "starting_structure": "a calculated one from the Materials Project"}, "values": {"net_doping_per_cm3": [1e+18, 1e+19, 1e+20, 1e+21], "seebeck_coefficient_microvolt_per_K": {"300 K": [-699, -501, -303, -106], "600 K": [-738, -539, -340, -135], "900 K": [-749, -550, -351, -143]}, "seebeck_coefficient_with_scattering_by_density_of_states_microvolt_per_K": {"300 K": [-678, -479, -281, -82], "600 K": [-722, -524, -325, -121], "900 K": [-739, -541, -342, -135]}, "seebeck_coefficient_by_axis_microvolt_per_K": {"best conducting": {"300 K": [-700, -501, -303, -106], "600 K": [-738, -539, -340, -135], "900 K": [-749, -550, -351, -143]}, "second": {"300 K": [-699, -501, -302, -103], "600 K": [-736, -537, -338, -132], "900 K": [-747, -548, -349, -141]}, "third": {"300 K": [-700, -502, -305, -126], "600 K": [-751, -553, -354, -151], "900 K": [-760, -562, -363, -155]}}, "conductivity_over_relaxation_time_1e18_per_ohm_m_s": {"300 K": [0.0041, 0.041, 0.4, 3.4], "600 K": [0.0027, 0.027, 0.27, 2.3], "900 K": [0.0019, 0.019, 0.19, 1.6]}, "conductivity_over_relaxation_time_by_axis_1e18_per_ohm_m_s": {"best conducting": {"300 K": [0.0083, 0.083, 0.82, 6.9], "600 K": [0.0056, 0.056, 0.55, 4.7], "900 K": [0.004, 0.04, 0.39, 3.4]}, "second": {"300 K": [0.0034, 0.034, 0.33, 2.8], "600 K": [0.0022, 0.022, 0.22, 1.8], "900 K": [0.0016, 0.016, 0.16, 1.3]}, "third": {"300 K": [0.00045, 0.0045, 0.044, 0.37], "600 K": [0.00032, 0.0032, 0.032, 0.28], "900 K": [0.00025, 0.0025, 0.024, 0.22]}}, "fermi_level_above_the_conduction_band_bottom_eV": {"300 K": [-0.16, -0.1, -0.04, 0.04], "600 K": [-0.37, -0.25, -0.13, 0.01], "900 K": [-0.58, -0.41, -0.23, -0.03]}, "conductivity_mass_in_electron_masses": {"300 K": [6.9, 7.0, 7.1, 8.4], "600 K": [10, 10, 11, 12], "900 K": [14, 15, 15, 17]}, "seebeck_mass_in_electron_masses": {"300 K": [4.9, 4.9, 4.8, 3.9], "600 K": [3.3, 3.3, 3.3, 2.6], "900 K": [2.4, 2.4, 2.4, 1.9]}, "highest_power_factor_over_relaxation_time_1e10_W_per_m_K2_s": {"300 K": 5.1, "600 K": 4.9, "900 K": 3.9}, "doping_at_that_power_factor_per_cm3": {"300 K": 4e+20, "600 K": 5e+20, "900 K": 5e+20}, "seebeck_coefficient_at_that_power_factor_microvolt_per_K": {"300 K": -184, "600 K": -198, "900 K": -201}, "gap_of_these_bands_eV": 3.94}, "ground_state": {"method": "r²SCAN+rVV10", "program": "dft", "energy_above_hull_meV_per_atom": 37, "magnetic_order": "none"}, "notes_on_the_results": {"notes": ["The electrons are so heavy that they may hop rather than move in bands, which the calculation assumes.", "The bands have a gap of 3.94 eV, against a gap of 3.95 eV without spin–orbit coupling.", "Within 0.3 eV of their bottom, the conduction bands have minima at the zone-boundary point k = (0.5, 0, 0) (one valley). Here k is in the reciprocal axes of the conventional cell. Valleys with a barrier of under 15 meV between them count as one. Where two bands cross, the interpolation can make the crossing look like a valley.", "The sums count the calculated bands' states within 1.2 eV of the band edges, with BoltzTraP2's limit on the Fermi function's argument (fd._FD_XMAX) set to 60. For the second set, our script finds the mean squared velocity at each energy in bins of 0.005 meV, on up to eight randomly shifted k-meshes.", "BoltzTraP2 interpolated the bands from 683 k-points that symmetry leaves distinct, and misses further points near the edges by about 1 meV. The crystal's lattice planes lie up to 8.7 Å apart, so each k-point near a band edge was put on a line of 16 across the zone, at right angles to those planes. As a check, the sums were repeated with lines of half as many, and with a Fourier series that is smoother from one line to the next, each time with other random shifts. That changes the given tables of Seebeck coefficients and conductivities by 1% or less, with a coefficient's size taken as at least 86 μV/K and at most 500."]}, "run_times": {"this_property": ["r²SCAN single point, 2 runs (28 atoms): 7 s (40 k-points) and 14 s (140 k-points) on 16 vCPUs (AMD EPYC).", "r²SCAN single point with band energies, 2 runs (28 atoms, 40 k-points): 9 s (bands at 38 k-points) and 11 s (bands at 102 k-points) on 16 vCPUs (AMD EPYC).", "r²SCAN+SOC single point with band energies, 2 runs (28 atoms, 40 k-points): 58 s (bands at 71 k-points) and 2.1 min (bands at 183 k-points) on 16 vCPUs (Intel Xeon).", "r²SCAN+SOC single point with band energies, 2 runs (28 atoms, 40 k-points): 2.5 min (bands at 237 k-points) and 3.2 min (bands at 238 k-points) on 16 vCPUs (Intel Xeon).", "BoltzTraP2, band interpolation and Boltzmann transport, 3 runs (28 atoms, 12 bands): from 24 s (343 irreducible k-points) to 33 s (683 irreducible k-points) on 4 vCPUs (AMD EPYC), summing to 82 s.", "BoltzTraP2, band interpolation and search for valleys (28 atoms, 12 bands, 214 irreducible k-points): 2 s on 4 vCPUs (Intel Xeon).", "Together these used 2.6 vCPU-hours."]}}